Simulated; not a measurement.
{"property": "adsorption energy", "adsorbate": "XeF2", "adsorbate_name": "xenon difluoride", "adsorbate_formula": "F2Xe", "surface": "bare α-Al₂O₃(0001)", "series": ["Adsorption of fluorinating gases on bare α-Al₂O₃(0001), changing the gas", "Adsorption of XeF2 on bare oxides, changing the oxide", "Adsorption of XeF2 on α-Al₂O₃(0001), changing how the surface is ended"], "definition": "The energy of the slab with one adsorbate, less those of the relaxed clean slab and the free adsorbate, so that a negative one means binding. It has no zero-point, thermal or spin–orbit term.", "method": "Plane-wave PAW DFT, with a dipole correction and Gaussian smearing of 0.01 eV, extrapolated to none. r²SCAN+rVV10 relaxed the slabs at a cutoff of 570 eV with the Γ point. rev-vdW-DF2, RPBE-D3, HSE06-D3 and ωB97M-V are self-consistent single points on those structures, at 510 eV (570 for ωB97M-V). D3 is the dftd3 library's, with zero damping for RPBE and Becke–Johnson damping for HSE06. The free adsorbate is in a box, at Γ. The DFT code's cutoffs are the middle of a smooth edge, and its single points have its search for lower electronic states. The slab's runs have no spin, and that with the adsorbate was tested for a magnetic state.", "slab": "The slab was cut from the bulk crystal, with 4 Al–O₃–Al layers, of which the lowest is held. Its back is bare and relaxed. Its cell has 56 Al and 84 O, and one adsorbate on one side, which is 0.73 per nm².", "search": "The learned potential PET-MAD with D3 proposed poses from 80 starts and 24 further moves, and a second search proposed other sites for a product. DFT took a few steps in 8 trials, and went on to relax 4. The search was for the whole molecule, and didn't look for its reactions, whose products may lie much lower. Starts were put in contact, so a barrier may lie between the gas and a structure here.", "known_errors": "Against 25 measured energies of small molecules on bare MgO, TiO₂ and ZnO, r²SCAN+rVV10 passed our check. It missed them by 0.12 eV on average (20% of their mean), always binding too strongly, and changes between like cases by 0.08 eV (23%). The other methods' errors in the energies were 9% in rev-vdW-DF2, 17% in RPBE-D3, 24% in HSE06-D3 and 19% in ωB97M-V. None of those adsorbates had F or Xe, so this case counts as unchecked. In 76 adsorptions of molecules on silicon and, less often, its oxide and nitride, mostly weak ones, the mean differences from our values corrected to CCSD(T) were 8% (0.05 eV) for r²SCAN+rVV10, 10% for rev-vdW-DF2, 12% for ωB97M-V, 15% for RPBE-D3 and 17% for HSE06-D3. In 70 random cases, two searches that were at least as thorough as this one differed by over 0.05 eV in five (by up to 1.2 eV, or about 50%), and in a sixth only one of them found a minimum with the molecule whole. So a lower structure is missed in a few per cent or more. In 25 cases, 1.3 to 2 times the area moved the energy by 0.02 eV on average (1%), and 0.19 at most. In 27 cases on nine crystalline faces, a slab half as thick again moved it by 0.01 eV on average (1%) and 0.08 at most, but on rutile TiO₂(110) the thickness moved it by up to 0.3 eV (12%).", "adsorption_energy_eV": {"r²SCAN+rVV10": -1.52, "rev-vdW-DF2": -1.35, "RPBE-D3": -1.27, "HSE06-D3": -1.52, "ωB97M-V": -1.5}, "agreement": "The 5 functionals agree on the sign. They span 0.25 eV, or 16% of r²SCAN+rVV10's value.", "lower_product_from_another_start": {"about": "So in r²SCAN+rVV10 the whole adsorbate is at best metastable. The barrier to this wasn't calculated and may be high, and other products may lie lower.", "binding": "It is split into Xe (bonded to the surface's Al) and 2 × F (bonded to the surface's Al). Within the adsorbate 2 Xe–F bonds opened.", "energy_from_the_same_zero_eV": {"r²SCAN+rVV10": -4.07, "rev-vdW-DF2": -3.97, "RPBE-D3": -4.11, "HSE06-D3": -3.32, "ωB97M-V": -3.04}}, "log10_of_the_desorption_rate_per_s": {"about": "Only an estimate, which takes the binding energy for the barrier. Its prefactor of 1e16 per second is assumed, and could be off by two or three powers of ten. Each 0.1 eV of error in the energy is about another, and r²SCAN+rVV10 mostly binds too strongly, so the true rate is probably higher, and may lie outside the range. A reaction may come first.", "150 °C": {"r²SCAN+rVV10": -2, "range_over_the_functionals": [-2, 1]}, "300 °C": {"r²SCAN+rVV10": 3, "range_over_the_functionals": [3, 5]}}, "in_r²SCAN+rVV10": {"geometry": {"about": "A bond here is a distance within 0.4 Å of the sum of two covalent radii, or 0.3 Å with H.", "binding": "1 of its F is bonded to 1 Al of the surface.", "bonds_to_the_surface": {"adsorbate F (which had bonds to 1 Xe) to surface Al (which had bonds to 3 O)": {"ang": [1.79], "bond_index_ICOBI": [0.42]}}, "height_of_its_lowest_F_over_the_outermost_Al_and_O_ang": 2.21, "its_most_changed_bonds_free_and_adsorbed_ang": {"Xe–F": [[1.993, 2.244], [1.993, 1.951]]}, "largest_move_in_the_slab_but_for_H_ang": {"Al": 0.49}, "shortest_distance_to_its_periodic_images_ang": 9.29}, "parts_of_the_energy_eV": {"straining_the_slab": 0.55, "straining_the_adsorbate": 0.44, "joining_the_two_in_those_shapes": -2.51}, "rVV10's_term_within_the_whole_eV": -0.25, "bader_charges_e": {"net_on_the_adsorbate's_atoms": -0.1, "at_its_closest_bonds_before_and_after": {"adsorbate F (which had bonds to 1 Xe)": [-0.6, -0.76], "surface Al (which had bonds to 3 O)": [2.55, 2.59]}}, "dipole_of_the_free_adsorbate_debye": 0.0, "shift_of_the_vacuum_level_on_adsorption_eV": -0.02, "vibrations": {"about": "Harmonic and unscaled. The slab is fixed but for atoms bonded to the adsorbate (unless 6.5 or more times as heavy as their partner), so some modes are partly the slab's. The zero-point change is with all of it fixed. The adsorbed list has only modes with over 12% of their kinetic energy on the adsorbate. Modes against the surface are rough, and those under 100 cm⁻¹ aren't listed.", "free_per_cm": [549, 508, 209, 208], "adsorbed_per_cm": [614, 541, 539, 353, 267, 188, 115], "change_of_zero_point_energy_on_adsorption_eV": 0.02}, "structure": {"about": "In Å, from the slab's nearest atom, with z along the outward normal.", "cell_ang": [[12.576, 0.0, 0.0], [-6.288, 10.891, 0.0], [0.0, 0.0, 28.0]], "adsorbate": ["Xe 2.20 -1.32 2.15", "F 3.75 -2.29 2.84", "F 0.31 -0.18 1.75"], "nearest_atoms_of_the_slab": ["Al 0.00 0.00 0.00", "O 1.54 -0.59 -0.54", "O -1.25 -1.05 -0.51", "O -0.25 1.62 -0.50", "O 3.21 -2.61 -0.51", "O 0.64 -3.02 -0.46", "O 4.22 0.08 -0.51", "O 2.31 2.03 -0.47", "Al 4.54 -1.57 -0.84", "Al 1.79 -2.09 -1.64"]}}, "orbital_levels_from_the_vacuum_eV": {"about": "A thin slab's edges differ from a thick crystal's, and may be those of either face. An empty level within 1.2 eV of the vacuum is left out.", "r²SCAN+rVV10": {"clean_slab_over_the_whole_zone": {"highest_filled": -6.63, "lowest_empty": -1.29}, "free_adsorbate": {"highest_filled": -8.55, "lowest_empty": -3.85}, "with_the_adsorbate_on_the_mesh": {"highest_filled": -6.51, "lowest_empty": -5.11, "shares_of_those_on_the_adsorbate": [0.0, 0.92]}}, "HSE06": {"clean_slab_over_the_whole_zone": {"highest_filled": -7.37}, "free_adsorbate": {"highest_filled": -9.5, "lowest_empty": -3.48}, "with_the_adsorbate_on_the_mesh": {"highest_filled": -7.2, "lowest_empty": -4.76, "shares_of_those_on_the_adsorbate": [0.0, 0.94]}}}, "runs_below": "They are those on the slab with its adsorbate, and any that ran out of memory. The references' had like inputs, and are left out with their warnings. The first steps were stopped after six on purpose, which the DFT code can call a failure.", "run_times": ["search for poses with the learned potential PET-MAD-S 1.6.0 and D3 (143 atoms): 917 s on 16 vCPUs (AMD EPYC).", "r²SCAN+rVV10 first steps from several poses in the DFT code, 3 runs (143 atoms): 100 to 406 s each on 8 vCPUs (AMD EPYC).", "r²SCAN+rVV10 relaxation, 5 runs (143 atoms): 94 to 392 s each on 8 vCPUs (AMD EPYC, Intel Xeon).", "relaxations with a learned potential, and not DFT (143 atoms): 15 s on one shared H100.", "r²SCAN+rVV10 forces at displaced structures, for vibrations, in the DFT code (143 atoms): 808 s on 8 vCPUs (AMD EPYC).", "r²SCAN+rVV10 single point, 3 runs (143 atoms): 229 to 671 s each on 8 vCPUs (AMD EPYC).", "rev-vdW-DF2 and RPBE single points, 2 runs (143 atoms): 33 to 343 s each on 8 vCPUs (AMD EPYC).", "HSE06 single point, 2 runs (143 atoms): 15 to 37 s each on one H200.", "ωB97M-V single point, 2 runs (143 atoms): 16 to 67 s each on one H200."]}